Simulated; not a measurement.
{"formula": "InSb", "space_group": "F-43m", "property": "surface energy and band edges", "of": {"face": "(1 0 0)", "termination": "half a plane of In, with Sb at 1.63 Å beneath it as cut"}, "method": {"name": "r²SCAN+rVV10 on a slab, with HSE06 for the band edges that are marked so", "program": "dft", "known_error": "In our tests on ten faces, ionisation energies were on average 0.4 eV off in HSE06 and 0.8 in r²SCAN, and up to 1.1 and 1.7 too low (MgO), and seven faces' affinities 0.3 and 0.4 eV off on average, and up to 0.9 and 1.2; the surface energy is untested."}, "notes": ["The cut leaves half of one plane on each side, and a face that ends in a whole plane can have very different values. The measurements needn't be of this ending.", "The cut breaks 9.4 In–Sb (2.82 Å) bonds per nm², for the two new faces together.", "The slab is bare and stoichiometric. A learned potential (PET-OMat) chose its cut and starting positions, from which r²SCAN+rVV10 relaxed it, with its middle held. A reconstruction may have been missed.", "The remaining notes are on the crystal's structure and ground state.", "With spin–orbit coupling a gap in r²SCAN+rVV10 is usually too narrow, so it needn't be nearer the real one than the gap without."], "caution": "Some of these results are doubtful; see the notes after them.", "structure": {"cell": {"a": 6.522}, "sites": [["In", "4a", 0, 0, 0], ["Sb", "4c", 0.25, 0.25, 0.25]], "relaxed_in": "r²SCAN+rVV10", "starting_structure": "a measured one from the Crystallography Open Database", "slab": {"atoms": 28, "thickness_A": 22.8, "surface_cell": {"a": 6.52, "b": 6.52, "gamma": 90.0}}}, "values": {"surface_energy_J_per_m2": 0.67, "ionisation_energy_eV": 4.49, "electron_affinity_eV": 4.39, "ionisation_energy_hse06_eV": 4.59, "electron_affinity_hse06_eV": 4.23, "gap_at_face_eV": 0.11, "tensile_surface_stress_averaged_over_directions_N_per_m": 0.4, "outer_atoms_move_out_from_slab_middle_A": {"In": -1.4}}, "measured": ["The measured electron affinity is 4.59 eV (quoted by Menon et al., Nanoscale Advances, 2023).", "A measured value depends on the face, and on how clean and flat the surface was.", "Measured on InSb (cubic, F-43m): electron affinity 4.59 eV.", "Measured on InSb (F-43m): ionisation energy 4.77 eV (photothreshold).", "Measured on InSb (F-43m): ionisation energy 4.77 eV."], "ground_state": {"method": "r²SCAN+rVV10", "program": "dft", "energy_above_hull_meV_per_atom": 0, "magnetic_order": "none"}, "notes_on_the_results": {"notes": ["Relaxing moves In atoms by up to 1.4 Å, so the values are of a face that has rearranged, and may no longer end as it was cut.", "The values leave out spin–orbit coupling, which takes the crystal's gap from 0.11 to 0.00 eV, and can move both band edges. If it inverts the bands, the real face may have states that cross the gap.", "The remaining notes are on the crystal's structure and ground state.", "In r²SCAN+rVV10, a gap as narrow as this crystal's is often half the real one, or less."]}, "run_times": {"this_property": ["The learned potential PET-OMat, first guess at the structure, which DFT may not use (2 atoms): 9 s on 4 vCPUs (AMD EPYC).", "The learned potential PET-OMat, screening and relaxations of candidate slabs, 4 runs (at most 128 atoms): from 34 s (1 face) to 77 s (7 faces) on 16 vCPUs (AMD EPYC), summing to 3.2 min.", "r²SCAN+rVV10 relaxation in a fixed cell, 6 runs (cell with vacuum): from 1.7 min (14 atoms, 20 k-points, 3 steps) to 15 min (44 atoms, 9 k-points, 5 steps) on 16 vCPUs (Intel Xeon), summing to 35 min.", "r²SCAN+rVV10 single point, 9 runs: from 6 s (2 atoms, 525 k-points) to 70 s (20 atoms, 9 k-points, cell with vacuum) on 4 vCPUs, summing to 5.0 min.", "r²SCAN+rVV10 single point, 10 runs: from 26 s (12 atoms, 144 k-points, cell with vacuum) to 10 min (44 atoms, 42 k-points, cell with vacuum) on 16 vCPUs, summing to 29 min.", "r²SCAN+rVV10 single point with band energies, 3 runs (cell with vacuum): from 96 s (20 atoms, 35 k-points, bands at 22 k-points) to 5.7 min (44 atoms, 16 k-points, bands at 17 k-points) on 16 vCPUs, summing to 10 min.", "r²SCAN+rVV10 single point with band energies, 2 runs (2 atoms, bands at 1 k-point): 4 s (6×6×6 k-mesh) and 5 s (7×7×7 k-mesh) on 4 vCPUs (Intel Xeon).", "HSE06 single point, 4 runs: from 5 s (2 atoms, 6×6×6 k-mesh) to 31 min (32 atoms, 6 k-points, cell with vacuum) on 16 vCPUs, summing to 37 min.", "HSE06 single point with band energies, 3 runs (2 atoms, 6×6×6 k-mesh, bands at 2 k-points): 9 to 21 s each on 16 vCPUs (Intel Xeon), summing to 40 s.", "Together these used 31 vCPU-hours.", "These runs were for 4 cuts of its faces together."]}}